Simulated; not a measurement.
{"formula": "Y3Ag3Ge2Si", "space_group": "P-62m", "property": "band gap", "method": {"name": "HSE06, without phonons or spin–orbit coupling", "program": "dft", "known_error": "In our tests HSE06 closed several narrow gaps, of up to 0.3 eV, and an optical one of 0.75 eV. A zero can also be false where the real crystal has a lower symmetry."}, "values": {"band_gap_eV": 0.0}, "structure": {"cell": {"a": 7.115, "c": 4.186}, "sites": [["Y", "3f", 0.4157, 0, 0], ["Ag", "3g", 0.7559, 0, 0.5], ["Ge", "2d", "1/3", "2/3", 0.5], ["Si", "1a", 0, 0, 0]], "relaxed_in": "r²SCAN", "starting_structure": "a calculated one from the Open Quantum Materials Database"}, "ground_state": {"method": "r²SCAN", "program": "dft", "energy_above_hull_meV_per_atom": 0, "band_gap_eV": 0.0, "magnetic_order": "none"}, "notes_on_the_results": {"notes": ["The valence and conduction bands overlap, by at least 0.26 eV."]}, "run_times": {"this_property": ["HSE06 single point with band energies (9 atoms, 112 k-points, bands at 7 k-points): 49 s on 16 vCPUs (AMD EPYC)."]}}